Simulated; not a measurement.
{"formula": "YbIn2Se4", "space_group": "Cccm", "property": "relaxed structure and formation energy", "method": {"name": "r²SCAN+rVV10", "program": "dft"}, "notes": ["A learned potential took the relaxation's first steps, and DFT finished it. No distortion of lower symmetry was looked for, except any that an order of spins or orbitals brings, so the crystal may be unstable against one.", "The hull is built from a list of measured and predicted phases of these elements, in the same method. Most of those were relaxed by a learned potential and then loosely by DFT, which in a few left the potential's cell as it was.", "A label such as Se1 counts that element's sites, in the structure's order.", "The formation energy is relative to fcc Yb, fcc In and trigonal Se.", "Our list of phases has no other structure of this formula, so none was compared.", "r²SCAN binds trivalent Yb too weakly, by about 0.6 eV for each Yb atom beyond its usual error, and divalent YbCl₂ by 0.4, in our tests against measurement."], "caution": "Some of these results are doubtful; see the notes after them.", "structure": {"cell": {"a": 6.792, "b": 10.431, "c": 10.553}, "sites": [["Yb", "4a", 0, 0, 0.25], ["In", "8l", 0.0049, 0.2808, 0], ["Se", "8k", 0.25, 0.25, 0.1889], ["Se", "8l", 0.2114, 0.936, 0]], "relaxed_in": "r²SCAN+rVV10", "before_relaxation": {"source": "a calculated one from the Materials Project", "space_group": "Cccm", "cell": {"a": 6.84, "b": 10.693, "c": 10.764}, "sites": [["Yb", "4a", 0, 0, 0.25], ["In", "8l", 0.0028, 0.2747, 0], ["Se", "8k", 0.25, 0.25, 0.1868], ["Se", "8l", 0.2142, 0.9346, 0]]}}, "values": {"formation_energy_eV_per_atom": -1.098, "energy_above_hull_meV_per_atom": 40, "cohesive_energy_eV_per_atom": 3.72, "band_gap_eV": 0.06, "gap_is_direct": true, "least_direct_gap_eV": 0.06, "density_g_per_cm3": 6.38, "volume_Å3_per_atom": 26.7, "magnetic_order": "none", "formation_energy_with_spin_orbit_eV_per_atom": -1.088, "band_gap_with_spin_orbit_eV": 0.0, "states_at_fermi_level_with_spin_orbit_per_eV_per_atom": null, "dimensions_of_bonding": 3, "is_polar": false, "nearest_neighbours_Å": {"In–Se": 2.57, "Yb–Se": 3.08}, "neighbours": {"Yb": "8 Se (4 at 3.08 and 4 at 3.18 Å)", "In": "4 Se (1 at 2.57, 2 at 2.62 and 1 at 2.70 Å) [InSe₄, with angles of 96, 99, 104 and 125°]", "Se1": "2 In at 2.62 Å (81° apart) and 2 Yb at 3.18 Å", "Se2": "2 In at 2.57 and 2.70 Å (84° apart) and 2 Yb at 3.08 Å"}, "shortest_distances_of_other_pairs_Å": {"In–In": 3.39, "Yb–In": 3.94}, "lowest_mixture_of_other_formulas": [{"formula": "In2Se3", "space_group": "I4_1/amd", "share_of_atoms": 0.476, "formation_energy_eV_per_atom": -0.674, "structure_is_by_analogy": true}, {"formula": "Yb3Se4", "space_group": "C2/m", "share_of_atoms": 0.333, "formation_energy_eV_per_atom": -2.077, "structure_is_by_analogy": true}, {"formula": "InSe", "space_group": "R3m", "share_of_atoms": 0.191, "formation_energy_eV_per_atom": -0.654, "structure_is_from": "the Materials Project"}], "energy_above_that_mixture_meV_per_atom": 40}, "notes_on_the_results": {"notes": ["The values with spin–orbit coupling rest on a further run, with no atom moved. All the others leave it out. The states vary steeply with energy near the Fermi level, so their average can be far from the density at that level itself.", "With a gap as narrow as this crystal's, r²SCAN+rVV10 can put the wrong valley lowest, as it does in Ge.", "Through its 8 Se, Yb shares edges with 2 Yb and 4 In, and corners with 4 Yb and 8 In. Through its 4 Se, In shares edges with 2 Yb and 2 In, and corners with 4 Yb.", "The relaxed crystal is itself among the listed phases, one from the Materials Project, and the Materials Project or the COD lists a sample in its space group.", "No moments survive from a start with parallel spins.", "The band gap is direct, at a point near k = (0.5, 0, 0). r²SCAN puts ytterbium's filled 4f states too high, so the real gap may be much wider than r²SCAN's. Here k is in the reciprocal axes of the conventional cell.", "With spin–orbit coupling it has no gap, as the valence and conduction bands touch."], "on_the_method": {"known_error": "On compounds with a large volume per atom in our tests, it missed measured formation enthalpies by 0.06 eV per atom and volumes by 1.7% on average. Its competing phases and elements may have used any of our builds. Put on one zero, their energies agreed within 0.13 meV per atom in nine of ten, but about one magnetic run in fifty ended in another state."}}, "run_times": {"relaxation_and_ground_state": ["r²SCAN+rVV10 single point, 3 runs (14 atoms): from 40 s (96 k-points) to 2.6 min (32 k-points, spin-polarised) on 4 vCPUs (AMD EPYC), summing to 4.1 min.", "r²SCAN+rVV10 single point, 2 runs (14 atoms): 25 s (96 k-points, spin-polarised, light settings) and 33 s (256 k-points) on 16 vCPUs (AMD EPYC).", "r²SCAN+rVV10 relaxation (14 atoms, 108 k-points, 7 steps): 1.8 min on 16 vCPUs (AMD EPYC).", "r²SCAN+rVV10 single point with band energies, 2 runs (14 atoms, 144 k-points): 33 s (bands at 36 k-points) and 61 s (bands at 133 k-points) on 16 vCPUs (AMD EPYC).", "r²SCAN+rVV10+SOC single point with band energies (14 atoms, 96 k-points, bands at 12 k-points): 4.7 min on 16 vCPUs (AMD EPYC).", "r²SCAN+rVV10+SOC single point with density of states (14 atoms, 63 k-points, 504-point k-mesh for the density of states): 73 s on 16 vCPUs (Intel Xeon).", "Together these used 3.0 vCPU-hours."]}}